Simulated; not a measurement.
{"formula": "Ca3Cu4", "space_group": "Cmcm", "property": "electric field gradients and quadrupole couplings", "method": {"name": "r²SCAN", "program": "dft", "known_error": "In our tests on 74 crystals, 83 quadrupole couplings of various elements lay typically 10% from the measured ones, and within 25% four times in five, though small ones can be far off."}, "notes": ["The gradients are for atoms at rest. Vzz is the tensor's principal value of largest size. A coupling is the size of eQVzz/h, for the isotope's tabulated quadrupole moment Q (Stone, IAEA, INDC(NDS)-0833, 2021). A site's number counts its element's sites in the structure's order."], "caution": "Some of these results are doubtful; see the notes after them.", "structure": {"cell": {"a": 4.245, "b": 10.45, "c": 13.197}, "sites": [["Ca", "4c", 0, 0.0146, 0.25], ["Ca", "8f", 0, 0.2729, 0.6039], ["Cu", "4a", 0, 0, 0], ["Cu", "4c", 0, 0.3227, 0.25], ["Cu", "8f", 0, 0.4402, 0.0836]], "relaxed_in": "r²SCAN", "starting_structure": "a calculated one from the Alexandria database"}, "values": {"sites": {"Ca1": {"Vzz_1e21_V_per_m2": 0.85, "asymmetry": 0.85, "isotope": "43Ca", "quadrupole_coupling_size_MHz": 0.835, "highest_NQR_line_MHz": 0.165}, "Ca2": {"Vzz_1e21_V_per_m2": -1.94, "asymmetry": 0.89, "isotope": "43Ca", "quadrupole_coupling_size_MHz": 1.91, "highest_NQR_line_MHz": 0.375}, "Cu1": {"Vzz_1e21_V_per_m2": -3.83, "asymmetry": 0.47, "Vzz_axis": "along a", "isotope": "63Cu", "quadrupole_coupling_size_MHz": 20.4, "highest_NQR_line_MHz": 10.6}, "Cu2": {"Vzz_1e21_V_per_m2": 4.2, "asymmetry": 0.89, "Vzz_axis": "along a", "isotope": "63Cu", "quadrupole_coupling_size_MHz": 22.3, "highest_NQR_line_MHz": 12.5}, "Cu3": {"Vzz_1e21_V_per_m2": 4.64, "asymmetry": 0.51, "Vzz_axis": "at 90° to its shortest bond (to Cu)", "isotope": "63Cu", "quadrupole_coupling_size_MHz": 24.7, "highest_NQR_line_MHz": 12.9}}}, "ground_state": {"method": "r²SCAN", "program": "dft", "energy_above_hull_meV_per_atom": 9, "magnetic_order": "none"}, "notes_on_the_results": {"notes": ["By Löwdin's projections, Cu1's d orbitals hold 9.79 electrons, and dxy + dx²−y² − (dxz + dyz)/2 − dz² is +0.02, with z along the axis of Vzz; Cu2's d orbitals hold 9.77 electrons, and dxy + dx²−y² − (dxz + dyz)/2 − dz² is 0.00, with z along the axis of Vzz; Cu3's d orbitals hold 9.78 electrons, and dxy + dx²−y² − (dxz + dyz)/2 − dz² is −0.01, with z along the axis of Vzz. These counts move charge from anions to cations, so they compare only between sites with like neighbours, and to about 0.03 electron. A positive imbalance makes Vzz more positive, but uneven p orbitals, which aren't counted, often outweigh it.", "At Ca1 and Ca2, a coarser mesh of k-points may change the gradient by up to a quarter, or by 0.04 × 10²¹ V/m² where it is small.", "Where the asymmetry is near 1, Vzz's sign and axis say little."]}, "run_times": {"this_property": ["r²SCAN single point with electric field gradients, 2 runs (14 atoms): 16 s (324 k-points) and 28 s (648 k-points) on 16 vCPUs (AMD EPYC).", "r²SCAN single point (14 atoms, 324 k-points): 18 s on 16 vCPUs (AMD EPYC).", "Together these used 17 vCPU-minutes."]}}